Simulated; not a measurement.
{"formula": "Ba2ZrTiO6", "space_group": "Fm-3m", "property": "barrier to an ion's migration", "of": {"ion": "Ba", "charge": 2, "mechanism": "interstitial", "path": "the easiest"}, "method": {"name": "HSE06 in a supercell, on paths from nudged elastic bands in the learned potential PET-MAD", "program": "The DFT code, with UPET 0.3.1 and ASE 3.30 for the paths", "known_error": "In our tests on 21 barriers of charged defects in insulators, nearly all of them vacancies, HSE06 missed the measured one by 0.16 eV on average and was too low in 17, where r²SCAN missed by 0.13 eV."}, "notes": ["The barrier is the least energy, above the lowest form of one isolated interstitial, at which the hops that were found join into an endless path. The energy to make the interstitial, its binding to other defects, and zero-point motion are left out.", "The supercell has 80 atoms and repeats every 11.6 Å, with the crystal's lattice held. The interstitial is made by adding Ba²⁺, against a uniform background charge, so no polaron goes with it. The lattice is r²SCAN's, and HSE06's own could give another barrier. The potential has no notion of charge, so its own energies may be those of another charge.", "The potential's own values, the hops' lengths and the size corrections come from structures that the learned potential PET-MAD relaxed and DFT didn't. The potential was trained on r²SCAN, and has no notion of charge.", "Each energy has its own size correction, for the strain between the defect and its periodic copies, which the potential finds in a cell of 320 atoms.", "HSE06 samples the supercell's whole zone with one special k-point.", "Fixed settings of the search for hops, unless a run says otherwise: BFGS relaxes the defect's forms to 0.015 eV/Å or for 150 steps, whichever comes first. A band starts with 5 to 9 images between its ends, and has springs of 1 eV/Å² and the improved tangent. FIRE moves it to 0.3 eV/Å or for 25 steps, and then, with its top image climbing and looser limits for the others, to 0.04 eV/Å or for 80 steps. A band that passes a resting place is split there. A top image that hasn't settled is then moved on its own, by BFGS. A hop is given up if its ends relax to other places, if over 0.12 eV/Å is left on its top image, or if an atom jumps over 2.2 Å between images. In a larger cell BFGS relaxes each form and saddle to 0.01 eV/Å or for 110 steps, with a saddle kept from moving along its band. Any band still running 120 minutes into the search is stopped, and so is any relaxation at 180 minutes.", "Fixed settings of DFT's correction of a hop: it takes up to 10 quasi-Newton steps, which start from the potential's force constants and move no atom over 0.2 Å. They end once the next is predicted to change the energy by under 0.02 eV, or 0.06 after the last that is allowed, and that change is added. A saddle whose first forces reach 0.15 eV/Å (rms) is also tested by a step off it, if any step is left. HSE06 takes its own such steps after the semilocal functional's, from that one's geometry and force constants wherever it has settled the cell.", "The remaining notes are on the crystal's structure and ground state.", "The gap in r²SCAN is typically 20 to 30% too narrow, by our tests."], "caution": "Some of these results are doubtful; see the notes after them.", "structure": {"cell": {"a": 8.191}, "sites": [["Ba", "8c", 0.25, 0.25, 0.25], ["Zr", "4a", 0, 0, 0], ["Ti", "4b", 0.5, 0.5, 0.5], ["O", "24e", 0.2573, 0, 0]], "relaxed_in": "r²SCAN", "starting_structure": "a calculated one from the Open Quantum Materials Database"}, "values": {"barrier_eV": 0.32, "path_crosses_the_crystal": "along ⟨100⟩, or along a like direction in a separate row", "hops_calculated_in_DFT": [{"between": "two like forms of the interstitial", "atoms_move_by_Å": [1.41, 1.34, 1.34], "saddle_above_the_lowest_form_eV": 0.32}], "neighbours_of_the_ion_that_moves_farthest": {"at_the_limiting_saddle": "4 O at 2.26 to 2.53 Å and 1 Ti at 2.72 Å", "nearest_other_atom_there": "Ba at 2.84 Å", "nearest_O_there_had_they_not_moved": "1.66 to 2.51 Å"}, "size_correction_in_the_barrier_eV": -0.07, "by_the_learned_potential_alone": {"barrier_eV": 0.36, "energies_along_the_limiting_hop_without_size_correction_eV": [0.0, 0.15, 0.36, 0.43, 0.33, 0.1, 0.0], "limiting_hop_bows_by_Å": 0.5}}, "ground_state": {"method": "r²SCAN", "program": "dft", "energy_above_hull_meV_per_atom": 1, "magnetic_order": "none"}, "notes_on_the_results": {"notes": ["As the potential relaxes it, without DFT, the interstitial is a pair of Ba atoms 2.68 Å apart, in place of one on a site of Ba.", "For comparison, r²SCAN by the DFT code puts the limiting saddle 0.34 eV above the same form of the interstitial, with the same correction for the cell's size, where HSE06 has 0.32.", "On the interstitial and the saddle as r²SCAN had relaxed them, HSE06 found forces of 0.07 and 0.07 eV/Å (rms), so small that the gain from relaxing was only estimated.", "HSE06's barrier was sought only for the easiest path. In the semilocal functional, the easiest path takes 0.34 eV, and joining hops into one network in all three directions takes 1.07 eV, by a calculation that rests partly on structures which only the potential relaxed.", "In the supercell the potential has 0.43 eV for the saddle that limits its own easiest path, and on the same structures, with no atom moved, a second potential, PET-OMat, has 0.33 eV.", "The search follows a limited number of forms and hops, and can miss a lower path. Of 3 candidate hops, 2 were followed to a saddle."]}, "run_times": {"this_property": ["HSE06 single point, 3 runs: from 7 s (10 atoms, 4×4×4 k-mesh) to 76 s (81 atoms, 1 k-point, charged cell) on 16 vCPUs (AMD EPYC), summing to 2.3 min.", "r²SCAN single point, 5 runs: from 6 s (10 atoms, 4×4×4 k-mesh) to 31 s (81 atoms, 1 k-point, charged cell) on 4 vCPUs (AMD EPYC), summing to 1.9 min.", "The learned potential PET-MAD, relaxations and nudged elastic bands for an interstitial's hops (81 atoms, at least 2 paths, minima and saddles relaxed again with 321 atoms): 7.3 min on 16 vCPUs (AMD EPYC).", "The learned potential PET-MAD, finite-difference Hessian to precondition DFT's steps, 2 runs (81 atoms): 1.8 to 1.9 min each on 4 vCPUs (AMD EPYC).", "Together these used 2.9 vCPU-hours."]}}